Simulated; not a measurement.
{"formula": "TlSbS2", "space_group": "P-1", "property": "relaxed structure and ground state", "method": {"name": "vdW-DF2", "program": "VASP 6.6.1", "in_general": "The crystal is relaxed with density functional theory in VASP, a plane-wave PAW code, using vdW-DF2, a nonlocal van der Waals functional, with spin. DFT starts from a learned potential's guess (PET-MAD or PET-OMat) where that lies near the starting structure, and from the starting structure too where the guess goes far. A few collinear magnetic orders are tried wherever a moment survives, and the relaxation keeps the starting symmetry unless such an order lowers it. All this is at 0 K, for perfectly ordered crystals, without zero-point energy, spin–orbit coupling or a Hubbard U. VASP gives the energies, forces and stresses, and our own optimiser moves the atoms and the cell, with the stress corrected for the finite cutoff.", "caveats": ["Spin–orbit coupling, which is left out, may narrow this gap. In our tests on 202 insulators with thallium, pooled over methods from PBE and r²SCAN to hybrids and G₀W₀, it took 0.15 eV off the gap in the median, and up to 1.0."]}, "structure": {"cell": {"a": 6.448, "b": 7.25, "c": 12.414, "alpha": 106.79, "beta": 95.44, "gamma": 109.42}, "sites": [["Tl", "2i", 0.101, 0.2976, 0.1819], ["Tl", "2i", 0.3819, 0.7229, 0.5637], ["Sb", "2i", 0.1401, 0.2022, 0.6771], ["Sb", "2i", 0.4309, 0.7914, 0.0727], ["S", "2i", 0.0799, 0.1783, 0.4064], ["S", "2i", 0.1842, 0.2357, 0.8999], ["S", "2i", 0.459, 0.8159, 0.8577], ["S", "2i", 0.4637, 0.791, 0.3172]], "relaxed_in": "vdW-DF2", "starting_structure": "a measured one from the Crystallography Open Database", "before_relaxation": {"space_group": "P-1", "cell": {"a": 6.123, "b": 6.293, "c": 11.838, "alpha": 101.34, "beta": 98.39, "gamma": 103.21}, "sites": [["Tl", "2i", 0.0616, 0.3084, 0.1619], ["Tl", "2i", 0.3944, 0.7154, 0.582], ["Sb", "2i", 0.0961, 0.2163, 0.6583], ["Sb", "2i", 0.4641, 0.7844, 0.093], ["S", "2i", 0.088, 0.18, 0.4044], ["S", "2i", 0.132, 0.221, 0.8806], ["S", "2i", 0.485, 0.811, 0.8603], ["S", "2i", 0.499, 0.778, 0.3231]]}}, "values": {"volume_Å3_per_atom": 32.01, "density_g_per_cm3": 5.06, "formation_energy_eV_per_atom": -0.453, "band_gap_eV": 1.32, "least_direct_gap_eV": 1.38, "magnetic_order": "none"}, "measured": ["Measured at an unlisted temperature: a = 6.123 Å, b = 6.293 Å, c = 11.838 Å, α = 101.34°, β = 98.39° and γ = 103.21° (Rey et al., Acta Crystallographica C, 1983; COD 9007704). The relaxed volume is 20.1% larger. In the measured cell, the relaxed fractional coordinates put the farthest atom 0.36 Å from its measured place. One Tl atom's nearest Tl in the measured crystal lies at 3.61 Å, and in the relaxed one those two lie 4.01 Å apart. Either the calculation or the measurement may be at fault, since published coordinates are often much less sure than the cell."], "notes_on_the_results": {"notes": ["Relaxed TlSbS₂: space group P-1, 16 atoms in the primitive cell, 32.01 Å³ per atom, 5.06 g/cm³", "Neighbours: Tl1 and Tl2 have 6 S at 3.15 to 3.59 Å. Sb1 has 4 S (3 at 2.48 to 2.68 and 1 at 3.29 Å) [SbS₃ trigonal pyramid; 1 more S at 3.92 Å]. Sb2 has 4 S at 2.54 to 3.02 Å [SbS₄, all to one side, with angles of 82 to 173°]. S1 has 2 Sb at 2.48 and 3.29 Å and 4 Tl at 3.15 to 3.59 Å. S2 has 2 Sb at 2.55 and 2.68 Å (97° apart) and 2 Tl at 3.47 and 3.51 Å. S3 has 2 Sb at 2.54 and 2.74 Å (94° apart) and 3 Tl (1 at 3.25, 1 at 3.38 and 1 at 3.47 Å). S4 has 2 Sb at 2.53 and 3.02 Å and 3 Tl (1 at 3.16, 1 at 3.30 and 1 at 3.36 Å). The shortest Sb–Sb distance is 3.86 Å.", "DFT ends in this structure both from the starting structure and from a learned potential's guess.", "Formation energy: −0.453 eV per atom, from hcp Tl (space group P6_3/mmc), rhombohedral Sb (space group R-3m) and orthorhombic S₈ (space group Fddd).", "Magnetism: no moments survive from a start with parallel spins.", "Band gap (vdW-DF2): 1.32 eV, indirect, from the zone-boundary point k = (0.5, 0, 0) to a point near k = (0.44, −0.37, 0.26). The least direct gap is 1.38 eV, at the zone-boundary point k = (0.5, 0, 0). Spin–orbit coupling, which is left out, may narrow this gap. In our tests on 202 insulators with thallium, pooled over methods from PBE and r²SCAN to hybrids and G₀W₀, it took 0.15 eV off the gap in the median, and up to 1.0. Here k is in the reciprocal axes of the conventional cell."]}, "run_times": {"this_calculation": ["VASP, vdW-DF2 single point, 2 runs (16 atoms, 18 k-points, spin-polarised, light settings): 2.8 to 3.7 min each on 32 vCPUs (Intel Xeon).", "The learned potential PET-OMat, finite-difference Hessian to precondition DFT's relaxation, 5 runs (16 atoms): 10 to 13 s each on 4 vCPUs (AMD EPYC), summing to 59 s.", "VASP, vdW-DF2 relaxation, 5 runs (16 atoms): from 2.9 min (8 k-points, 3 steps) to 15 min (18 k-points, 13 steps) on 32 vCPUs, summing to 53 min.", "VASP, vdW-DF2 single point with band energies (16 atoms, 24 k-points, bands at 154 k-points): 13 min on 32 vCPUs (Intel Xeon).", "Together these used 39 vCPU-hours."]}}